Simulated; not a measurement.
{"formula": "CsZnUTe3", "space_group": "Cmcm", "property": "refractive index and optical absorption", "method": {"name": "r²SCAN+rVV10 by independent particles, moved to HSE06's gap, without excitons, local fields, phonons or spin–orbit coupling", "program": "dft", "known_error": "In our test on PbTe, whose gap spin–orbit coupling nearly closes, this method falsely made it a solar cell of 28% efficiency."}, "notes": ["Spin–orbit coupling, which is left out, splits a partly filled f shell, and may change the gap and this spectrum markedly.", "The onsets share the error of HSE06's gap. We have no test on such magnets, and in our tests on four magnetic dioxides of actinides HSE06 missed the measured gap by 0.3 eV on average.", "Coordinates of k are in the reciprocal axes of the conventional cell.", "The remaining notes are on the crystal's structure and ground state.", "A partly filled 5f shell has several states in r²SCAN, and a calculation can end in one that is up to 0.1 eV per atom above the lowest, with another gap and another ranking of the magnetic orders.", "The ground state's moments on uranium are the spins alone, without the orbital moments that spin–orbit coupling brings. The real moments on uranium, and their order, may be quite different, or they may vanish.", "The ground state's two gaps alone don't show whether spin–orbit coupling has inverted the bands.", "With spin–orbit coupling a gap in r²SCAN+rVV10 is usually too narrow, unless the bands are inverted, so it needn't be nearer the real one than the gap without.", "r²SCAN+rVV10 can choose the wrong magnetic order, or give one to a crystal that really has none."], "caution": "Some of these results are doubtful; see the notes after them.", "values": {"refractive_index_at_long_wavelengths": 2.56, "electronic_permittivity": 6.54, "refractive_index_at_589_nm": 2.67, "refractive_index_at_589_nm_by_polarisation": {"along a": 2.12, "along b": 2.58, "along c": 3.21}, "birefringence_at_long_wavelengths": 0.373, "birefringence_at_589_nm": 1.095, "abbe_number": null, "onset_of_direct_absorption_at_1_per_μm_eV": 1.29, "onset_above_band_gap_eV": 0.0, "onset_of_direct_absorption_at_10_per_μm_eV": 2.12, "direct_absorption_at_589_nm_per_μm": 9.3, "efficiency_of_an_ideal_solar_cell_0.5_μm_thick_by_direct_absorption_percent": 32.7}, "structure": {"cell": {"a": 4.474, "b": 16.673, "c": 11.96}, "sites": [["Cs", "4c", 0, 0.2579, 0.25], ["Zn", "4c", 0, 0.5413, 0.25], ["U", "4a", 0, 0, 0], ["Te", "4c", 0, 0.9427, 0.25], ["Te", "8f", 0, 0.3734, 0.5639]], "relaxed_in": "r²SCAN+rVV10", "starting_structure": "a calculated one from the Open Quantum Materials Database"}, "ground_state": {"method": "r²SCAN+rVV10", "program": "dft", "energy_above_hull_meV_per_atom": 0, "magnetic_order": "ferromagnetic", "kind_of_order_is_decided_in_this_method": false}, "notes_on_the_results": {"notes": ["Spin–orbit coupling takes much of r²SCAN+rVV10's gap, so this spectrum, which lacks it, may be far from the real one.", "Every transition is moved up by 0.96 eV, which makes the least direct gap 1.29 eV, as in HSE06. That is also its band gap.", "The transition across r²SCAN+rVV10's least direct gap, at the zone-boundary point k = (0, 1, 0), is weak: its Kane energy 2|p|²/m is 0.43 eV, as a mean over polarisations (1.3 along a, 0.00 along b and 0.00 along c). The first transition at that point whose mean Kane energy is 1 eV or more lies 2.36 eV higher.", "Some polarisation reaches 1 per μm at 1.29 eV, and at 1.92 eV all of them do, a spread of 0.63 eV. By axis, it is first reached at 1.29 eV along a, 1.92 eV along b and 1.85 eV along c.", "Up to 8 eV, the mean ε₂, smoothed by 0.1 eV, has peaks of 1.9 at 1.4 eV, 2.4 at 2.1 eV, 8.7 at 4.8 eV and 8.7 at 6.7 eV.", "Light of 589 nm lies above the direct gap, so the index there is the real part of a complex one, which we haven't tested and which can change fast with the wavelength. The mean index doesn't rise from 656 nm to 486, where it is 2.75 and 2.41, so it has no Abbe number.", "Sunlight (AM1.5G) offers 36.0 mA/cm² above the band gap of 1.29 eV, of which a film 500 nm thick on a mirror, with no reflection at its front, absorbs 35.6. With only the radiative loss of a perfect absorber with that gap, a film's efficiency would be 32.7%. That is as uncertain as the absorption near the edge.", "The shift exceeds the gap that it corrects, so the strength of the absorption near the edge is uncertain. Where that absorption is strong, the index is uncertain too, even at long wavelengths. In a magnet one shift for all transitions is crude, and those within an ion's own shell, which colour many such crystals, are missing. With uranium, spin–orbit coupling could lower the edge by anything from almost nothing to about 1.2 eV, and no value from this spectrum is corrected for that. If p, d or f levels of uranium and Te form a band edge, spin–orbit coupling mixes them, which can brighten a weak or forbidden transition, though not one that parity forbids, and can shrink the spread between polarisations. r²SCAN+rVV10 misplaces the f levels of uranium, so the transitions from or to them are unreliable.", "The remaining notes are on the crystal's structure and ground state.", "The magnetic order is undecided, since the lowest states are too close to rank with confidence.", "In r²SCAN+rVV10, a gap as narrow as this crystal's is often half the real one, or less."]}, "run_times": {"this_property": ["HSE06 single point with band energies, 2 runs (12 atoms, 20 k-points, bands at 6 k-points, spin-polarised): 20 to 25 min each on 16 vCPUs (Intel Xeon).", "PBEsol+U single point, 2 runs (12 atoms, 10 k-points, spin-polarised): 24 s to 4.1 min each on 4 vCPUs (Intel Xeon).", "PBEsol+U search for the lowest filling of the orbitals (12 atoms, 10 k-points, spin-polarised, light settings): 4.5 min on 4 vCPUs (Intel Xeon).", "r²SCAN+rVV10 single point with independent-particle optics, 2 runs (12 atoms, 120 k-points, spin-polarised): 13 min (1 k-point for the optics, 41 empty bands) and 13 min (100 empty bands, k·p interpolation between the k-points) on 16 vCPUs.", "Together these used 20 vCPU-hours."]}}